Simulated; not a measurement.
{"formula": "Mo7Mn", "space_group": "R-3m", "property": "relaxed structure and formation energy", "method": {"name": "r²SCAN", "program": "dft", "known_error": "On magnetic metals in our tests, it missed measured formation enthalpies by 0.08 eV per atom and volumes by 2% on average. Its competing phases and elements may have used any of our builds. Put on one zero, their energies agreed within 0.13 meV per atom in nine of ten, but about one magnetic run in fifty ended in another state."}, "notes": ["A learned potential took the relaxation's first steps, and DFT finished it. No distortion of lower symmetry was looked for, except any that an order of spins or orbitals brings, so the crystal may be unstable against one.", "The hull is built from a list of measured and predicted phases of these elements, in the same method. Most of those were relaxed by a learned potential and then loosely by DFT, which in a few left the potential's cell as it was.", "In our tests the cohesive energies of 22 transition metals missed by 0.4 eV per atom on average, and a compound carries its elements' errors in proportion.", "The states at the Fermi level are averaged over about 0.1 eV.", "A label such as Mo1 counts that element's sites, in the structure's order.", "The formation energy is relative to bcc Mo and antiferromagnetic δ-Mn (lower in r²SCAN than its usual form).", "Our list of phases has no other structure of this formula, so none was compared.", "r²SCAN can give a metal moments that are too large, or that the real one lacks, and can choose the wrong order."], "values": {"formation_energy_eV_per_atom": 0.052, "energy_above_hull_meV_per_atom": 52, "cohesive_energy_eV_per_atom": 5.28, "band_gap_eV": 0.0, "states_at_fermi_level_per_eV_per_atom": 0.62, "unenhanced_sommerfeld_coefficient_mJ_per_K2_per_mol_of_atoms": 1.45, "density_g_per_cm3": 9.78, "volume_Å3_per_atom": 15.43, "magnetic_order": "antiferromagnetic", "kind_of_order_is_decided_in_this_method": true, "net_moment_μB_per_formula_unit": 0.0, "dimensions_of_bonding": 3, "is_polar": false, "nearest_neighbours_Å": {"Mn–Mn": 2.67, "Mo–Mo": 2.67}, "neighbours": {"Mo1": "13 Mo (7 at 2.67 to 2.71 and 6 at 3.13 to 3.15 Å) and 1 Mn at 2.74 Å", "Mo2": "11 Mo (7 at 2.70 to 2.74 and 4 at 3.13 to 3.15 Å) and 3 Mn (1 at 2.73, 1 at 3.13 and 1 at 3.14 Å)", "Mo3": "13 Mo (7 at 2.70 to 2.72 and 6 at 3.13 to 3.15 Å) and 1 Mn at 2.73 Å", "Mn": "1 Mn at 2.67 Å and 13 Mo (7 at 2.73 to 2.74 and 6 at 3.13 to 3.14 Å)"}, "lowest_mixture_of_other_formulas": [{"formula": "Mo", "share_of_atoms": 0.875}, {"formula": "Mn", "share_of_atoms": 0.125}], "energy_above_that_mixture_meV_per_atom": 52}, "structure": {"cell": {"a": 8.886, "c": 10.828}, "sites": [["Mo", "6c", 0, 0, 0.1234], ["Mo", "18h", 0.1682, 0.8318, 0.4582], ["Mo", "18h", 0.1666, 0.8334, 0.7084], ["Mn", "6c", 0, 0, 0.3768]], "relaxed_in": "r²SCAN", "before_relaxation": {"source": "a calculated one from the Alexandria database", "space_group": "R-3m", "cell": {"a": 8.868, "c": 10.898}, "sites": [["Mo", "6c", 0, 0, 0.1274], ["Mo", "18h", 0.1657, 0.8343, 0.4588], ["Mo", "18h", 0.1664, 0.8336, 0.7081], ["Mn", "6c", 0, 0, 0.3746]]}}, "run_times": {"relaxation_and_ground_state": ["The learned potential PET-OMat, first guess at the structure, which DFT may not use (16 atoms): 11 s on 4 vCPUs (AMD EPYC).", "r²SCAN single point (16 atoms, 54 k-points, spin-polarised): 28 s on 4 vCPUs (Intel Xeon).", "r²SCAN single point, 11 runs (spin-polarised): from 11 s (16 atoms, 196 k-points, light settings) to 73 s (32 atoms, 128 k-points, light settings) on 16 vCPUs (Intel Xeon), summing to 7.0 min.", "r²SCAN relaxation, 3 runs (16 atoms, spin-polarised): from 33 s (196 k-points, 6 steps) to 62 s (500 k-points, 4 steps) on 16 vCPUs (Intel Xeon), summing to 2.6 min.", "r²SCAN single point with band energies (16 atoms, 500 k-points, bands at 98 k-points, spin-polarised): 60 s on 16 vCPUs (Intel Xeon).", "Together these used 2.8 vCPU-hours."]}}